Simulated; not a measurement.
{"formula": "Sc2Ti2Sn2N", "space_group": "I4/mmm", "property": "Bader charges", "method": {"name": "r²SCAN, with Bader's analysis of the density", "program": "our DFT code", "known_error": "In our tests on over 100 crystals, our DFT code's and VASP's mean charges of an element differed by 0.01 e in the median, and by about 0.3 e at most, in perchlorates, where our DFT code's match a calculation with all the electrons."}, "notes": ["A Bader charge is not an oxidation state: in a salt it's usually smaller, and in an alloy it also counts how the atoms share the space.", "Our own script averages the atoms' charges, and gives any maximum of the density on a bond between two like atoms of a non-metal or metalloid to those atoms.", "Electrons between the atoms, as in an electride, count as an atom's unless the density has a maximum there.", "The values leave out spin–orbit coupling."], "caution": "The crystal's structure or ground state is in some doubt; see the notes after the results.", "structure": {"cell": {"a": 4.178, "c": 14.817}, "sites": [["Sc", "4e", 0, 0, 0.154], ["Ti", "4c", 0, 0.5, 0], ["Sn", "4e", 0, 0, 0.3584], ["N", "2a", 0, 0, 0]], "relaxed_in": "r²SCAN", "starting_structure": "a calculated one from the Alexandria database"}, "values": {"mean_charges_e": {"Sc": 1.5, "Ti": 1.25, "Sn": -1.77, "N": -1.96}, "mean_basin_volumes_Å3": {"Sc": 12.1, "Ti": 11.3, "Sn": 35.0, "N": 12.4}}, "ground_state": {"method": "r²SCAN", "program": "our DFT code", "energy_above_hull_meV_per_atom": 0, "magnetic_order": "antiferromagnetic"}, "notes_on_the_results": {"notes": ["The remaining notes are on the crystal's structure and ground state.", "Only some starts reach its moments, and DFT often gives such a metal moments that the real one lacks, so this one's may not be real."]}, "run_times": {"this_property": ["Our DFT code, r²SCAN single point with Bader charges (14 atoms, 400 k-points, spin-polarised): 69 s on 16 vCPUs (AMD EPYC)."]}}